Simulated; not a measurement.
{"formula": "LiAl", "space_group": "Fd-3m", "property": "plasma frequency and Fermi velocity", "method": {"name": "r²SCAN", "program": "The DFT code and BoltzTraP2 26.3.1", "known_error": "In our tests on 28 metals, its plasma frequencies missed the measured ones by 13% in the median and were mostly too high, most of all in the magnets Fe and FeSn, at 1.7 and 2.6 times the measured."}, "notes": ["BoltzTraP2 interpolated the bands from 120 irreducible k-points. The sums over the Fermi surface are at 300 K, without spin–orbit coupling. The plasma frequency is Drude's, unscreened. All electrons are taken to have one mean free path λ, which isn't calculated. Correlations that make electrons heavier are left out."], "values": {"plasma_frequency_eV": 2.64, "rms_fermi_velocity_1e5_m_per_s": 4.96, "resistivity_times_mean_free_path_1e-16_ohm_m2": 41.5}, "structure": {"origin_choice": 2, "cell": {"a": 6.343}, "sites": [["Li", "8a", 0.125, 0.125, 0.125], ["Al", "8b", 0.375, 0.375, 0.375]], "relaxed_in": "r²SCAN", "starting_structure": "a calculated one from the Materials Project"}, "ground_state": {"method": "r²SCAN", "program": "dft", "energy_above_hull_meV_per_atom": 0, "magnetic_order": "none"}, "run_times": {"this_property": ["r²SCAN single point with band energies, 3 runs (4 atoms, 9×9×9 k-mesh): from 3 s (bands at 120 k-points) to 6 s (bands at 320 k-points) on 4 vCPUs (AMD EPYC), summing to 13 s.", "BoltzTraP2, band interpolation and Boltzmann transport, 2 runs (4 atoms, 5 bands): 9 s (56 irreducible k-points) and 9 s (120 irreducible k-points) on 4 vCPUs (Intel Xeon).", "Together these used 2.1 vCPU-minutes."]}}